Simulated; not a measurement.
{"formula": "Cs4Ce3PuSe8", "space_group": "R-3m", "property": "relaxed structure and formation energy", "method": {"name": "r²SCAN+rVV10", "program": "dft", "known_error": "On compounds of Pa to Cm in our tests, with or without rVV10, it missed over 50 measured formation enthalpies by 0.07 to 0.08 eV per atom and 147 volumes by 2.2% on average."}, "notes": ["A learned potential took the relaxation's first steps, and DFT finished it. No distortion of lower symmetry was looked for, except any that an order of spins or orbitals brings, so the crystal may be unstable against one.", "The hull is built from a list of measured and predicted phases of these elements, in the same method. Most of those were relaxed by a learned potential and then loosely by DFT, which in a few left the potential's cell as it was.", "In our tests the cohesive energies of Th to Cm missed by up to 1 eV per atom.", "The density takes Pu's mass number as 244.", "A label such as Cs1 counts that element's sites, in the structure's order.", "The formation energy is relative to bcc Cs, fcc Ce, distorted δ-Pu (not its usual form, antiferromagnetic in r²SCAN+rVV10, unlike the real metal) and trigonal Se.", "Our list of phases has no other structure of this formula, so none was compared.", "r²SCAN leaves the 4f electron of trivalent Ce at the Fermi level, which can make an insulator a metal. A partly filled 4f shell has several states in r²SCAN, and a calculation can end in one that is up to 0.1 eV per atom above the lowest.", "A partly filled 5f shell has several states in r²SCAN, and a calculation can end in one that is up to 0.1 eV per atom above the lowest, with another gap and another ranking of the magnetic orders.", "The moments on plutonium are the spins alone, without the orbital moment, which opposes the spin and is usually as large or larger. The real moments on plutonium, and their order, may be quite different, or they may vanish. With five 5f electrons plutonium's real moment is about 1 μB at most, and with six it is zero, so a larger spin here doesn't mean a larger real moment.", "Plutonium has no stable isotope, so this crystal is radioactive.", "Whether the band gap is direct is left open, since the calculated cell is nearly 4 copies of a smaller one, whose bands it folds together. r²SCAN puts the filled 5f levels of plutonium too high and the empty ones too low, so the real gap may be much wider than r²SCAN's.", "r²SCAN+rVV10 can choose the wrong magnetic order, or give one to a crystal that really has none.", "The moment on Ce is the spin alone, without the orbital moment, which opposes the spin and is usually larger."], "caution": "Some of these results are doubtful; see the notes after them.", "values": {"formation_energy_eV_per_atom": -1.974, "energy_above_hull_meV_per_atom": 1, "cohesive_energy_eV_per_atom": 4.57, "band_gap_eV": 0.36, "density_g_per_cm3": 5.48, "volume_Å3_per_atom": 34.64, "magnetic_order": "ferrimagnetic", "kind_of_order_is_decided_in_this_method": false, "net_moment_μB_per_formula_unit": 6.0, "dimensions_of_bonding": 3, "is_polar": false, "nearest_neighbours_Å": {"Pu–Se": 2.97, "Ce–Se": 2.99, "Cs–Se": 3.6}, "neighbours": {"Cs1": "6 Se at 3.63 Å [CsSe₆ octahedron, angles 75 to 105°]", "Cs2": "6 Se (2 at 3.60 and 4 at 3.61 Å)", "Ce": "6 Se (4 at 2.99 and 2 at 3.00 Å) [CeSe₆ octahedron, angles 85 to 95°]", "Pu": "6 Se at 2.97 Å [PuSe₆ octahedron, angles 85 to 95°]", "Se1": "3 Ce at 3.00 Å and 3 Cs at 3.60 Å", "Se2": "1 Pu at 2.97 Å, 2 Ce at 2.99 Å and 3 Cs (2 at 3.61 and 1 at 3.63 Å)"}, "lowest_mixture_of_other_formulas": [{"formula": "CsCeSe2", "space_group": "R-3m", "share_of_atoms": 0.75, "formation_energy_eV_per_atom": -2.023, "structure_is_by_analogy": true}, {"formula": "CsPuSe2", "space_group": "P6_3/mmc", "share_of_atoms": 0.25, "formation_energy_eV_per_atom": -1.832, "structure_is_from": "Alexandria"}], "energy_above_that_mixture_meV_per_atom": 1}, "structure": {"cell": {"a": 8.785, "c": 24.88}, "sites": [["Cs", "3a", 0, 0, 0], ["Cs", "9e", 0.5, 0, 0], ["Ce", "9d", 0.5, 0, 0.5], ["Pu", "3b", 0, 0, 0.5], ["Se", "6c", 0, 0, 0.2308], ["Se", "18h", 0.168, 0.832, 0.1035]], "relaxed_in": "r²SCAN+rVV10", "before_relaxation": {"source": "a calculated one from the Alexandria database", "space_group": "R-3m", "cell": {"a": 8.829, "c": 25.076}, "sites": [["Cs", "3a", 0, 0, 0], ["Cs", "9e", 0.5, 0, 0], ["Ce", "9d", 0.5, 0, 0.5], ["Pu", "3b", 0, 0, 0.5], ["Se", "6c", 0, 0, 0.2297], ["Se", "18h", 0.1667, 0.8333, 0.1044]]}}, "notes_on_the_results": {"notes": ["Through its 6 Se, Ce shares edges with 4 Ce and 2 Pu. Through its 6 Se, Pu shares edges with 6 Ce. That count leaves out Cs.", "The magnetic order is undecided, since the lowest states are too close to rank with confidence.", "Its bands and formation energy have no values with spin–orbit coupling, since the further runs for that didn't find the crystal's gap again, even without the coupling. In r²SCAN+rVV10 their gaps are 0.49 eV with it and 0.40 eV without it, on their own k-mesh."]}, "run_times": {"relaxation_and_ground_state": ["The learned potential PET-OMat, first guess at the structure, which DFT may not use (16 atoms): 8 s on 4 vCPUs (Intel Xeon).", "r²SCAN+rVV10 single point (16 atoms, 25 k-points, spin-polarised): 4.8 min on 4 vCPUs (Intel Xeon).", "r²SCAN+rVV10 single point, 15 runs (spin-polarised): from 36 s (16 atoms, 108 k-points, light settings) to 22 min (32 atoms, 49 k-points, light settings) on 16 vCPUs, summing to 76 min.", "r²SCAN+rVV10 relaxation, 2 runs (16 atoms, spin-polarised): 8.7 min (108 k-points, 5 steps) and 30 min (36 k-points, 8 steps) on 16 vCPUs (Intel Xeon).", "r²SCAN+rVV10 relaxation, with its SCF unconverged (16 atoms, 36 k-points, spin-polarised): 5.4 min on 16 vCPUs (Intel Xeon).", "r²SCAN+rVV10 single point with band energies, 3 runs (16 atoms, spin-polarised): from 79 s (25 k-points, bands at 15 k-points) to 6.8 min (108 k-points, bands at 69 k-points) on 16 vCPUs, summing to 14 min.", "r²SCAN+rVV10+SOC single point with band energies, 2 runs (16 atoms, 25 k-points): 8.1 min (bands at 15 k-points) and 53 min (with a search for the band edges over many further k-points) on 16 vCPUs.", "Together these used 52 vCPU-hours."]}}